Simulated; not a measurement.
{"subject": "Segregation of Pt to the coincidence interface of Cu(111) with N-terminated WC-type TaN(0001)", "series": ["Guests at the coincidence interface of Cu(111) with N-terminated WC-type TaN(0001), in which the guest changes", "Pt at the interfaces of Cu (fcc), in which the other material or the faces that meet changes"], "method": "Plane-wave PAW r²SCAN, at a cutoff of 570 eV, with no spin–orbit coupling, zero-point energy or entropy. The periodic cell has 147 sites and one guest for every 0.66 nm² of the interface, 8.8 Å from its images. Its size is fixed, and its second interface, whose atoms are held, is 14.0 Å away across the Cu. The learned potential PET-MAD proposed forms at the interface from 19 starts. r²SCAN relaxed 4 of those forms, mostly the likeliest to be lowest. The perfect crystal, in a cell of 108 sites, was searched likewise. The starts had the guest both on sites and in holes, and an atom that it replaces goes to the perfect crystal. A guest beside a vacancy wasn't tried, and a large one may lie lower there. Nor was it tried on the sites of the TaN or inside that, where it may lie lower. Relaxations ran to 0.015 eV/Å, looser than the program's default, on 6 k-points with a Gaussian smearing of 0.25 eV. Each energy is a single point on 35 k-points, at a smearing of 0.15 eV, with a search for lower electronic states, extrapolated to no smearing. In those the program solves a few k-points and interpolates to the rest, which isn't its default, and the search's trials take a coarser mesh. The other cells' meshes are about as dense. The other methods are such single points on r²SCAN's lowest structures, scaled to their own volume of Cu: PBEsol (480 eV, lengths × 0.9964) and RPBE (480 eV, lengths × 1.0269). Neighbours are an element's atoms up to 1.25 times as far as its nearest. A segregation energy is a form's energy less that of the guest's lowest form in the perfect crystal, so a negative one means that the interface binds it. Whether the guest would dissolve or precipitate isn't tested.", "known_errors": "In our tests on 6 cases at interfaces, twice the area moved the lowest segregation energy by 0.04 eV on average (8% of the mean size, and at most 0.11 eV), and the change in the work of separation by 0.07 eV on average (8% of the mean size, and at most 0.18 eV). Harder searches on other potentials found a form over 0.05 eV lower, in the bulk or at the interface, in none of 20 random cases, and on the faces in 4 of 20. None of those tests had a compound wire or SiO2. ", "lab_check": "Too few measurements could be compared to pass or fail our segregation energies at interfaces. Against the only one, a loosely measured enthalpy at Al's interface with Al₂O₃, r²SCAN bound the guest too weakly, by 57% of the measured size.", "clean_interface": {"method": "r²SCAN", "surface_cells_of_wire_and_partner": [4, 3], "angle_between_their_shortest_lattice_vectors_deg": 30.0, "wire_strain_percent": 0, "partner_principal_strains_percent": [-0.6, -0.6], "wire_thickness_A": 14.0, "partner_thickness_A": 9.9, "wire_atoms_in_a_full_layer": 12, "wire_atoms_added_at_the_interface": 0, "wires_outer_layers": [{"atoms": 12, "spacing_from_the_partners_first_layer_A": 1.65}], "pairs_across_the_interface": {"Cu-N": {"shortest_A": 1.88, "within_2.44_A": {"pairs_per_nm2": 31.6, "mean_A": 2.1}}, "Cu-Ta": {"shortest_A": 2.92, "within_3.62_A": {"pairs_per_nm2": 40.6, "mean_A": 3.34}}}, "work_of_parting_one_layer_within_the_wire_J_m2": 3.32, "found_by": "learned potentials' searches over translations and the number of the wire's atoms, with the lowest forms relaxed in r²SCAN. The orientation and termination were chosen, and the interface was kept sharp."}, "in_the_perfect_crystal": [{"form": "in place of Cu", "r²SCAN": {"site_without_the_guest": {"neighbours": "12 Cu at a mean 2.53 Å", "Voronoi_volume_A3": 11.4}, "guest_to_neighbours_A": {"Cu": [2.57, 2.57, 2.57, 2.57, 2.57, 2.58, 2.58, 2.58, 2.58, 2.58, 2.58, 2.58]}, "guest_Voronoi_volume_A3": 12.1, "largest_move_of_the_host_A": 0.05, "guest_Bader_charge_e": -0.74, "guest_Hirshfeld_moment_muB": 0.0}, "PBEsol": {"guest_Hirshfeld_moment_muB": 0.0}, "RPBE": {"guest_Hirshfeld_moment_muB": 0.0}}], "at_the_interface": [{"form": "in place of Cu, 2.8 Å from the plane (the roomiest site)", "such_places_per_nm2": 4.52, "r²SCAN": {"site_without_the_guest": {"neighbours": "12 Cu at a mean 2.54 Å", "Voronoi_volume_A3": 11.5}, "guest_to_neighbours_A": {"Cu": [2.56, 2.56, 2.56, 2.58, 2.58, 2.58, 2.58, 2.58, 2.58, 2.61, 2.62, 2.62]}, "guest_Voronoi_volume_A3": 12.2, "largest_move_of_the_host_A": 0.07, "guest_Bader_charge_e": -0.73, "guest_Hirshfeld_moment_muB": 0.0, "segregation_energy_eV": -0.01}, "PBEsol": {"guest_Hirshfeld_moment_muB": 0.0}, "RPBE": {"guest_Hirshfeld_moment_muB": 0.0}}, {"form": "in place of Cu, 2.9 Å from the plane", "such_places_per_nm2": 13.55, "r²SCAN": {"site_without_the_guest": {"neighbours": "12 Cu at a mean 2.53 Å", "Voronoi_volume_A3": 11.4}, "guest_to_neighbours_A": {"Cu": [2.48, 2.54, 2.54, 2.56, 2.56, 2.57, 2.57, 2.59, 2.59, 2.6, 2.61, 2.64]}, "guest_Voronoi_volume_A3": 12.0, "largest_move_of_the_host_A": 0.07, "guest_Bader_charge_e": -0.73, "guest_Hirshfeld_moment_muB": 0.0, "segregation_energy_eV": 0.09}}, {"form": "in place of Cu, 1.0 Å from the plane (the tightest site)", "such_places_per_nm2": 4.52, "r²SCAN": {"site_without_the_guest": {"neighbours": "1 N at a mean 1.88 Å and 9 Cu at a mean 2.50 Å", "Voronoi_volume_A3": 10.5}, "guest_to_neighbours_A": {"N": [1.99], "Cu": [2.47, 2.47, 2.47, 2.54, 2.54, 2.55, 2.62, 2.62, 2.62]}, "guest_Voronoi_volume_A3": 11.3, "largest_move_of_the_host_A": 0.12, "guest_Bader_charge_e": -0.38, "guest_Hirshfeld_moment_muB": 0.0, "segregation_energy_eV": 0.69}}, {"form": "in place of Cu, 0.8 Å from the plane", "such_places_per_nm2": 13.55, "r²SCAN": {"site_without_the_guest": {"neighbours": "2 N at a mean 2.13 Å, 9 Cu at a mean 2.54 Å and 3 Ta at a mean 3.39 Å", "Voronoi_volume_A3": 10.9}, "guest_to_neighbours_A": {"N": [2.21, 2.26], "Cu": [2.51, 2.54, 2.55, 2.56, 2.58, 2.59, 2.6, 2.6, 2.62], "Ta": [2.99, 3.72]}, "guest_Voronoi_volume_A3": 11.5, "largest_move_of_the_host_A": 0.13, "guest_Bader_charge_e": -0.25, "guest_Hirshfeld_moment_muB": 0.0, "segregation_energy_eV": 0.96}}], "lowest_form": {"segregation_energy_eV": {"r²SCAN": -0.01, "PBEsol": -0.02, "RPBE": -0.04}, "agreement": "In r²SCAN, PBEsol and RPBE the value is within 0.05 eV of zero."}, "cohesion": {"method": "The cell is parted between its two materials by 13 Å of vacuum, with a dipole correction, and relaxed. The change in the work of separation is the guest's energy on the faces less that in its lowest form at the interface (Rice and Wang's measure), so a positive one strengthens it and a negative one embrittles it. This is ideal brittle parting, with no plasticity, and it matters only as far as the guest gathers there. r²SCAN relaxed 6 forms on the faces, all but one from the potential. The two materials stay joined at the cell's second interface.", "lab_check": "This sort missed its lab check, of the sign of a guest's effect on adhesion. With the guest in the lowest form that counted on either face, r²SCAN (in some cases r²SCAN+rVV10) had the right sign in 12 of 13 cases where it lowers a measured adhesion, and in 6 of 11 where it raises one (3 of 11 before we found values on oxides' faces unsound, and stopped counting them). With the guest kept on the wire's face those were 9 of 13 and 9 of 11. Most of the measurements are loose, and a bare face can be far more reactive than a real one.", "doubts": ["Some of these results are doubtful; see the notes after them."], "with_the_guest_on_the_face_of_the_wire": {"form": "in place of Cu, in the outermost plane of the face of Cu", "r²SCAN": {"site_without_the_guest": {"neighbours": "9 Cu at a mean 2.52 Å"}, "guest_to_neighbours_A": {"Cu": [2.56, 2.56, 2.56, 2.56, 2.56, 2.56, 2.57, 2.57, 2.58]}, "largest_move_of_the_host_A": 0.05, "guest_Bader_charge_e": -0.7, "guest_Hirshfeld_moment_muB": 0.0, "change_in_work_function_eV": 0.07, "segregation_energy_eV": -0.16}, "PBEsol": {"guest_Hirshfeld_moment_muB": 0.0}, "RPBE": {"guest_Hirshfeld_moment_muB": 0.0}, "change_in_work_of_separation_eV_per_guest": {"r²SCAN": -0.15, "PBEsol": -0.1, "RPBE": -0.06}, "at_this_coverage": {"r²SCAN": {"J_m2": -0.04, "percent_of_the_clean_work": -1.5}}, "agreement": "The methods agree on the sign. In r²SCAN, PBEsol and RPBE it lowers the work of separation of the interface. They span 0.09 eV, or 60% of the largest."}, "with_the_guest_on_the_face_of_the_other_material": {"form": "added, on an atom of Ta that has come out through the N layer of the face of TaN", "r²SCAN": {"guest_to_neighbours_A": {"Ta": [2.28]}, "largest_move_of_the_host_A": 0.14, "guest_Bader_charge_e": -0.64, "guest_Hirshfeld_moment_muB": 0.12, "change_in_work_function_eV": 1.69, "segregation_energy_eV": 2.08}, "PBEsol": {"guest_Hirshfeld_moment_muB": 0.0}, "RPBE": {"guest_Hirshfeld_moment_muB": 0.0}, "change_in_work_of_separation_eV_per_guest": {"r²SCAN": 2.09, "PBEsol": 2.49, "RPBE": 1.39}, "at_this_coverage": {"r²SCAN": {"J_m2": 0.5, "percent_of_the_clean_work": 21.2}}, "agreement": "The methods agree on the sign. In r²SCAN, PBEsol and RPBE it raises the work of this parting, which isn't the easiest. They span 1.10 eV, or 44% of the largest."}, "notes_on_the_results": {"doubts": ["Relaxed again without the guest, the host of the form on the TaN ends in another form, 0.75 eV below the clean parted cell in r²SCAN. The guest's energies there count from that host. If it takes that form only once the guest has gone, they're too high by as much.", "In r²SCAN, on the faces, the cell without the guest is magnetic, which may be an artefact.", "So its faces are metastable, and the value of a guest that disturbs them is unsure by up to about 1.1 eV."]}}, "structure": {"about": "The lowest form at the interface, relaxed in r²SCAN, in Å, from the guest outwards. The interface is normal to z.", "cell": [[7.585, 4.379, 0.0], [-7.585, 4.379, 0.0], [0.0, 0.0, 23.935]], "atoms": "Pt 0.00 0.00 0.00; Cu 1.29 -2.21 -0.09; Cu 1.26 2.23 -0.09; Cu -2.56 -0.02 -0.09; Cu -0.06 1.50 2.10; Cu 1.32 -0.70 2.10; Cu -1.27 -0.80 2.09; Cu 2.58 -0.02 -0.08; Cu -1.27 2.24 -0.08; Cu -1.31 -2.22 -0.08; Cu 1.28 0.73 -2.16; Cu 0.00 -1.47 -2.16; Cu -1.27 0.74 -2.16; Cu 2.52 1.46 1.84; Cu 0.00 -2.92 1.84; Cu -2.53 1.45 1.84; N -0.01 -0.01 3.62; Cu 2.53 -1.46 -2.16; Cu -2.53 -1.46 -2.16; Cu 0.00 2.92 -2.16; Cu 1.29 3.62 2.04; Cu 2.49 -2.93 2.04; Cu -3.78 -0.69 2.04; Cu 3.78 -2.19 -0.09; Cu 0.01 4.37 -0.09; Cu -3.79 -2.17 -0.09; Cu 3.84 -0.78 2.04; Cu -3.80 0.73 -2.14; Cu 3.80 0.73 -2.14; Cu 1.26 -0.73 -4.21; Cu 0.00 1.46 -4.21; Cu -1.27 -0.73 -4.21; N -0.01 2.91 3.60; N 2.52 -1.46 3.60; N -2.53 -1.46 3.60; N 2.52 1.45 3.72; N -2.53 1.46 3.72; N -0.01 -2.92 3.72; Cu 5.06 0.00 -0.03; Cu -5.06 0.00 -0.03; Cu 2.53 1.46 -4.21; Cu -2.53 1.46 -4.21; Cu 0.00 -2.92 -4.21; Ta 1.68 -0.01 4.87; Ta -0.85 1.45 4.87; Ta -0.85 -1.46 4.87; Cu 4.99 1.45 2.04; Cu 5.05 -1.45 -2.14; Cu -5.05 -1.45 -2.14; Cu 3.79 -0.73 -4.21; Cu 1.26 3.65 -4.21; Cu -1.27 3.65 -4.21; Cu 2.52 -2.92 -4.21; Cu -2.53 -2.92 -4.21; Cu -3.79 -0.73 -4.21; Ta 1.68 2.92 4.87; Ta 1.68 -2.93 4.86; Ta -3.38 -0.01 4.86; N 5.05 -0.01 3.61; N -5.06 0.00 3.61; Cu -0.01 0.00 -6.25; N -0.01 -0.01 6.36; Ta 4.20 -1.46 4.86; Ta 4.21 1.45 4.86; Cu 6.34 -0.67 2.04; Cu -6.31 0.72 -2.14; Cu 6.32 0.72 -2.14; Cu 2.52 -0.01 -6.27; Cu 1.25 2.19 -6.28; Cu -1.27 2.19 -6.28; Cu -1.27 -2.19 -6.27; Cu 1.26 -2.19 -6.28; Cu -2.54 -0.01 -6.28; N -0.01 2.91 6.35; N 2.52 -1.47 6.35; N 2.52 1.45 6.36; N -2.54 -1.47 6.35; N -2.54 1.45 6.36; N -0.01 -2.93 6.36; Cu -0.01 4.37 -6.27; Cu 3.78 -2.19 -6.27; Cu 3.79 2.19 -6.28; Ta 1.68 -0.01 7.77; Ta -0.85 1.45 7.77; Ta -0.85 -1.47 7.77; Cu 5.05 0.00 -6.25; Cu -5.06 0.00 -6.25; N 5.05 -0.01 6.35; N -5.06 -0.01 6.35; Ta 6.73 -0.01 4.86; Cu 1.23 0.73 -8.31; Cu -1.27 0.70 -8.32; Cu 0.01 -1.45 -8.32; Ta 1.68 2.91 7.77; Ta 1.68 -2.93 7.77; Ta -3.38 -0.01 7.77; Cu -0.01 2.91 -8.38; Cu 2.52 -1.47 -8.38; Cu -2.54 -1.47 -8.38; Ta 4.21 1.45 7.77; Ta 4.21 -1.47 7.77; Cu 3.79 0.70 -8.31; Cu -3.82 0.73 -8.31; N -0.01 -0.01 9.19; N 2.52 1.45 9.19; N -2.54 1.45 9.19; N -0.01 2.91 9.19; N -0.01 -2.93 9.19; N 2.52 -1.47 9.19; N -2.54 -1.47 9.19; Cu -5.05 -1.45 -8.32; Cu 5.06 -1.45 -8.32; Ta 6.73 -0.01 7.77; Cu 6.29 0.73 -8.31; Cu -6.32 0.70 -8.31; N 5.05 -0.01 9.19; N -5.07 -0.01 9.19; Cu -0.06 1.45 -10.44; Cu 1.28 -0.69 -10.44; Cu -1.25 -0.79 -10.44; Cu 2.52 1.45 -10.23; Cu -2.54 1.45 -10.23; Cu -0.01 -2.93 -10.23; Ta 1.67 -0.01 10.68; Ta -0.85 1.45 10.68; Ta -0.85 -1.46 10.68; Cu 1.28 3.59 -10.44; Cu 2.47 -2.93 -10.44; Cu -3.77 -0.69 -10.44; Cu 3.81 -0.79 -10.44; Ta 1.67 2.92 10.68; Ta 1.68 -2.93 10.68; Ta -3.38 -0.01 10.68; Ta 4.20 -1.46 10.68; Ta 4.21 1.45 10.68; Cu 4.99 1.45 -10.44; N -0.01 -0.01 11.95; N 2.52 1.45 11.83; N -2.54 1.45 11.83; N -0.01 -2.93 11.83; Cu 6.34 -0.69 -10.44; N -0.01 2.91 11.94; N 2.52 -1.47 11.94; N -2.54 -1.47 11.94; Ta 6.73 -0.01 10.68; N 5.05 -0.01 11.95; N -5.07 -0.01 11.95"}, "run_times": ["relaxations with the learned potential PET-MAD, which propose the guest's sites, 3 runs (108 to 147 atoms): 122 to 333 s each on 16 vCPUs (AMD EPYC, Intel Xeon).", "r²SCAN relaxation, 4 runs (108 to 109 atoms): 110 to 1,784 s each on 8 vCPUs (AMD EPYC, Intel Xeon).", "r²SCAN single point, with a search for lower electronic states, in the DFT code, 7 runs (108 to 148 atoms): 41 to 241 s each on one H100.", "PBEsol stresses of the perfect crystal, for its lattice, in the DFT code (1 atoms): 4 s on 16 vCPUs (AMD EPYC).", "PBEsol single point, with a search for lower electronic states, in the DFT code, 7 runs (108 to 148 atoms): 21 to 57 s each on one H100.", "RPBE stresses of the perfect crystal, for its lattice, in the DFT code (1 atoms): 5 s on 16 vCPUs (AMD EPYC).", "RPBE single point, with a search for lower electronic states, in the DFT code, 7 runs (108 to 148 atoms): 23 to 126 s each on one H100.", "r²SCAN relaxation, 8 runs (147 atoms): 362 to 985 s each on 16 vCPUs (AMD EPYC 9755, Intel Xeon, Intel Xeon 6975P-C).", "r²SCAN single point, with a search for lower electronic states, in the DFT code, 5 runs (147 atoms): 1,280 to 2,579 s each on 16 vCPUs (AMD EPYC, Intel Xeon).", "PBEsol single point, with a search for lower electronic states, in the DFT code, 2 runs (147 atoms): 654 to 775 s each on 16 vCPUs (AMD EPYC, Intel Xeon).", "RPBE single point, with a search for lower electronic states, in the DFT code, 2 runs (147 atoms): 701 to 716 s each on 16 vCPUs (AMD EPYC).", "r²SCAN relaxation, 7 runs (147 to 148 atoms): 24 to 56 s each on one H100."]}